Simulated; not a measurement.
{"formula": "Ba2SrUO6", "space_group": "P2_1/c", "property": "Bader charges", "method": {"name": "r²SCAN, with Bader's analysis of the density", "program": "our DFT code", "known_error": "In our tests on over 100 crystals, our DFT code's and VASP's mean charges of an element differed by 0.01 e in the median, and by about 0.3 e at most, in perchlorates, where our DFT code's match a calculation with all the electrons."}, "notes": ["A Bader charge is not an oxidation state: in a salt it's usually smaller, and in an alloy it also counts how the atoms share the space.", "Our own script averages the atoms' charges, and gives any maximum of the density on a bond between two like atoms of a non-metal or metalloid to those atoms.", "The values leave out spin–orbit coupling.", "The remaining notes are on the crystal's structure and ground state.", "Where empty 5f levels set the gap, that in r²SCAN can be far narrower than a hybrid functional's, and we haven't tested it against measurement.", "With spin–orbit coupling a gap in r²SCAN is usually too narrow, so it needn't be nearer the real one than the gap without."], "values": {"mean_charges_e": {"Ba": 1.58, "Sr": 1.6, "U": 2.93, "O": -1.28}, "mean_basin_volumes_Å3": {"Ba": 24.6, "Sr": 16.3, "U": 14.0, "O": 15.8}}, "structure": {"cell": {"a": 6.254, "b": 6.301, "c": 10.81, "beta": 125.09}, "sites": [["Ba", "4e", 0.2578, 0.0336, 0.7491], ["Sr", "2a", 0, 0, 0], ["U", "2d", 0.5, 0, 0.5], ["O", "4e", 0.1845, 0.0302, 0.2732], ["O", "4e", 0.2782, 0.6914, 0.043], ["O", "4e", 0.3634, 0.2343, 0.0524]], "relaxed_in": "r²SCAN", "starting_structure": "a calculated one from the Materials Project"}, "ground_state": {"method": "r²SCAN", "program": "our DFT code", "energy_above_hull_meV_per_atom": 0, "magnetic_order": "none"}, "run_times": {"this_property": ["Our DFT code, r²SCAN single point with Bader charges (20 atoms, 120 k-points): 13 s on 16 vCPUs (AMD EPYC)."]}}